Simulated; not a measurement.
{"formula": "TmPt3", "space_group": "Pm-3m", "property": "relaxed structure and ground state", "method": {"name": "PBE0", "program": "our DFT code", "in_general": "The crystal is relaxed with density functional theory in our DFT code, a plane-wave PAW code, using PBE0, a hybrid functional with a quarter of exact exchange, with spin. DFT starts from a learned potential's guess (PET-MAD or PET-OMat) where that lies near the starting structure, and from the starting structure too where the guess goes far. A few collinear magnetic orders are tried wherever a moment survives, and the relaxation keeps the starting symmetry unless such an order lowers it. All this is at 0 K, for perfectly ordered crystals, without zero-point energy, spin–orbit coupling, a Hubbard U or long-range dispersion forces. Here r²SCAN relaxes each crystal first and searches its magnetic orders. PBE0 then relaxes it again on a coarser k-mesh, and its energy is corrected to the usual mesh by the change that r²SCAN shows between the two. In HSE06, where we tested it, that leaves an error of about 2 meV per atom in an insulator, and up to 20 in a metal. Where both functionals give a crystal no moments and a gap of over 0.15 eV, and r²SCAN shows that the coarser mesh displaces its structure, that is corrected in the same way.", "caveats": ["Holding 4f in the core can leave false steps in formation energy against La and Lu, which keep it in the valence. We haven't measured them in PBE0. A frozen 4f shell overstates the lanthanides' contraction. In our r²SCAN tests against measured cells, insulators' volumes were typically 2% too large with Pr or Nd and 1 to 2% too small with Dy to Tm, against 0.5% too large with Y, La or Lu.", "Our PAW files hold the 4f electrons of Tm in the core, as those of a trivalent ion, so its 4f moments and levels are left out unless a method treats that shell by name."]}, "notes": ["Tm is calculated as trivalent, with its 4f electrons held in the core, so their moment and levels are left out. Its PAW file is pslibrary's, regenerated by Quantum ESPRESSO 7.5's atomic code with an added f projector that was set by agreement with VASP.", "Holding 4f in the core can leave false steps in formation energy against La and Lu, which keep it in the valence. We haven't measured them in PBE0. A frozen 4f shell overstates the lanthanides' contraction. In our r²SCAN tests against measured cells, insulators' volumes were typically 2% too large with Pr or Nd and 1 to 2% too small with Dy to Tm, against 0.5% too large with Y, La or Lu.", "PBE0 began from r²SCAN's result, and ran on a coarser k-mesh. Its energy is corrected to the usual mesh by the change that r²SCAN shows between the two, which in a metal leaves it uncertain by 5 to 20 meV per atom."], "caution": "Some of these results are doubtful; see the notes after them.", "structure": {"cell": {"a": 4.05}, "sites": [["Tm", "1a", 0, 0, 0], ["Pt", "3c", 0, 0.5, 0.5]], "relaxed_in": "PBE0", "starting_structure": "a measured one from the Crystallography Open Database", "before_relaxation": {"space_group": "Pm-3m", "cell": {"a": 4.04}, "sites": [["Tm", "1a", 0, 0, 0], ["Pt", "3c", 0, 0.5, 0.5]]}}, "values": {"volume_Å3_per_atom": 16.6, "density_g_per_cm3": 18.86, "formation_energy_eV_per_atom": -1.205, "band_gap_eV": 0.0, "magnetic_order_without_4f_moments": "none"}, "measured": ["Measured at an unlisted temperature: a = 4.040 Å (Erdmann and Keller, Journal of Solid State Chemistry 7, 40, 1973; COD 1523571). The relaxed volume is 0.7% larger."], "notes_on_the_results": {"notes": ["Relaxed TmPt₃: space group Pm-3m, 4 atoms in the primitive cell, 16.60 Å³ per atom, 18.86 g/cm³", "Neighbours: Tm has 12 Pt at 2.86 Å [cuboctahedron]. Pt has 4 Tm at 2.86 Å and 8 Pt at 2.86 Å [cuboctahedron].", "Formation energy: −1.205 eV per atom, from hcp Tm (space group P6_3/mmc, with weak ferromagnetic 5d moments in PBE0) and fcc Pt (space group Fm-3m, ferromagnetic in the lowest state that our search found in PBE0, unlike the real metal).", "Magnetism: undecided, since a faint moment is favoured on some k-meshes and not on others. The results here are for the state without moments. r²SCAN gives no moments. A start with parallel high spins in PBE0 ends with a net moment of 0.12 μB per formula unit, on 500 k-points. So faint a moment can come from the mesh, and it was tested on two finer ones. On 864 points it dies away. Held at its first size there, it lowers the energy by 0.02 meV per atom. On 1,372 points it is 0.18 μB, and lowers the energy by 1.05 meV per atom. Our DFT code warns that on 864 points the run without spin is probably on a saddle, so the state without moments may lie lower there than is given.", "r²SCAN had relaxed the crystal to 16.68 Å³ per atom.", "Band gap (PBE0): none, so it is a metal."], "on_the_method": {"caveats": ["Our DFT code warns that on 864 points the run without spin is probably on a saddle, so the state without moments may lie lower there than is given."]}}, "run_times": {"this_calculation": ["Our DFT code, r²SCAN single point, 10 runs (4 atoms): from 3 s (500 k-points) to 12 s (3,456 k-points, spin-polarised) on 4 vCPUs (AMD EPYC), summing to 54 s.", "Our DFT code, r²SCAN relaxation, 2 runs (4 atoms, 5 steps): 14 s (9×9×9 k-mesh) and 16 s (3,456 k-points) on 4 vCPUs (AMD EPYC).", "Our DFT code, PBE0 single point, 10 runs (4 atoms): from 41 s (500 k-points) to 21 min (1,372 k-points, spin-polarised) on 16 vCPUs, summing to 87 min.", "Our DFT code, PBE0 relaxation, 2 runs (4 atoms, 500 k-points, 4 steps): 93 s and 2.8 min (spin-polarised) on 16 vCPUs (AMD EPYC).", "Together these used 25 vCPU-hours."]}}